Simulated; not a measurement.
{"formula": "Ca3ZnSc3S8", "space_group": "R-3m", "property": "Bader charges", "method": {"name": "r²SCAN, with Bader's analysis of the density", "program": "our DFT code", "known_error": "In our tests on over 100 crystals, our DFT code's and VASP's mean charges of an element differed by 0.01 e in the median, and by about 0.3 e at most, in perchlorates, where our DFT code's match a calculation with all the electrons."}, "notes": ["Sites are numbered by element in the order of the structure's list, and are given only where an element's atoms differ by 0.05 e or more.", "A Bader charge is not an oxidation state: in a salt it's usually smaller, and in an alloy it also counts how the atoms share the space.", "Our own script averages the atoms' charges, and gives any maximum of the density on a bond between two like atoms of a non-metal or metalloid to those atoms.", "Electrons between the atoms, as in an electride, count as an atom's unless the density has a maximum there."], "values": {"mean_charges_e": {"Ca": 1.49, "Zn": 1.03, "Sc": 1.83, "S": -1.37}, "charges_of_unlike_sites_e": {"S1": -1.48, "S2": -1.34}, "mean_basin_volumes_Å3": {"Ca": 13.0, "Zn": 11.4, "Sc": 10.4, "S": 29.0}}, "structure": {"cell": {"a": 7.531, "c": 19.174}, "sites": [["Ca", "9d", 0.5, 0, 0.5], ["Zn", "3a", 0, 0, 0], ["Sc", "9e", 0.5, 0, 0], ["S", "6c", 0, 0, 0.2566], ["S", "18h", 0.1658, 0.8342, 0.0742]], "relaxed_in": "r²SCAN", "starting_structure": "a calculated one from the Alexandria database"}, "ground_state": {"method": "r²SCAN", "program": "our DFT code", "energy_above_hull_meV_per_atom": 95, "magnetic_order": "none"}, "notes_on_the_results": {"notes": ["The remaining notes are on the crystal's structure and ground state.", "The ground state's Fermi level lies about 0.5 eV above a gap of about 1.3 eV, with 1 electron between them for every 15 atoms."]}, "run_times": {"this_property": ["Our DFT code, r²SCAN single point with Bader charges (15 atoms, 7×7×7 k-mesh): 8 s on 16 vCPUs (AMD EPYC)."]}}